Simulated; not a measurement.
{"formula": "Sn3SbTe4", "space_group": "I4/mmm", "property": "orbital make-up of the electronic states", "method": {"name": "r²SCAN+rVV10, with Löwdin's projections of the states", "program": "our DFT code", "known_error": "In our tests on 61 crystals, our DFT code and VASP agreed within 0.05 eV on a centre and 1 point on a share nine times in ten, but another choice of orbitals often changes a share by 10 to 60% of itself, and typically moves a centre by 0.1 eV, or by 0.3 for an early metal's d and 0.7 for a metal's p."}, "notes": ["Our DFT code projects the states on free atoms' orbitals, made orthogonal by Löwdin's method, and our own script averages over energy, so counts and shares are approximate.", "A shell's centre is the mean energy of the middle 80% of its filled states, over all its element's atoms, and its marks are the means around their 10% and 90% points. Its count includes its share of the bonds, so a formally empty shell has one too.", "Energies are from the Fermi level, and states are counted down to −17 eV. A shell may have gaps between its marks, so its centre is a mean and needn't be a level. Weight in a distant band can pull a mark far out, and the centre too.", "Densities of states are of both spins, and are converged to about 5%, except beside narrow peaks and in dips. Those at the Fermi level are averaged over about 0.1 eV, so beside a steep edge they take in its tail.", "The rest of the states lies in shells that aren't named, such as most elements' outer s, or in no orbital, as between the atoms.", "These states are calculated without spin–orbit coupling, which would split Sb 5p, Sn 5p and Te 5p."], "structure": {"cell": {"a": 6.331, "c": 12.552}, "sites": [["Sn", "2a", 0, 0, 0], ["Sn", "4d", 0, 0.5, 0.25], ["Sb", "2b", 0, 0, 0.5], ["Te", "4c", 0, 0.5, 0], ["Te", "4e", 0, 0, 0.2517]], "relaxed_in": "r²SCAN+rVV10", "starting_structure": "a calculated one from the Alexandria database"}, "values": {"filled_shells": {"Sn 5s": {"electrons_per_atom": 1.9, "centre_eV": -6.85, "lower_mark_eV": -9.9, "upper_mark_eV": -1.6}, "Sn 5p": {"electrons_per_atom": 2.0, "centre_eV": null, "lower_mark_eV": null, "upper_mark_eV": -1.5}, "Sb 5s": {"electrons_per_atom": 1.9, "centre_eV": -9.24, "lower_mark_eV": -12.2, "upper_mark_eV": -3.4}, "Sb 5p": {"electrons_per_atom": 3.0, "centre_eV": -3.47, "lower_mark_eV": -8.2, "upper_mark_eV": -0.3}, "Te 5s": {"electrons_per_atom": 1.8, "centre_eV": -11.98, "lower_mark_eV": -13.0, "upper_mark_eV": -7.5}, "Te 5p": {"electrons_per_atom": 4.2, "centre_eV": -3.57, "lower_mark_eV": -7.0, "upper_mark_eV": -1.5}}, "states_at_the_fermi_level_per_eV_per_atom": 0.32, "mean_states_per_eV_per_atom_in_ranges_from_the_fermi_level": {"−1.5 to 0 eV": 0.31, "−0.3 to 0 eV": 0.27, "0 to 0.3 eV": 0.47, "0 to 1.5 eV": 0.58}, "shares_at_the_fermi_level_percent": {"Sb 5p": 41, "Sn 5p": 31, "Te 5p": 15, "Te 5s": 7, "Sn 5s": 2, "the rest": 3}, "states_at_the_fermi_level_per_eV_per_atom_of_its_element": {"Sn 5s": 0.021, "Sn 5p": 0.26, "Sb 5s": 0.012, "Sb 5p": 1.06, "Te 5s": 0.044, "Te 5p": 0.098}}, "ground_state": {"method": "r²SCAN+rVV10", "program": "our DFT code", "energy_above_hull_meV_per_atom": 56, "magnetic_order": "none"}, "notes_on_the_results": {"notes": ["Part of Sn 5p lies far down, among the s bands, which pull its lower mark down to −11.3 eV, and can pull its centre too, which comes out at −4.34 eV, so neither is given as a value.", "Within 1.5 eV of the Fermi level the density of states, per eV and atom and averaged over about 0.1 eV, is highest (0.67) at +1.00 eV. Within 1.5 eV of the Fermi level it is lowest (0.036) at −0.60 eV."]}, "run_times": {"this_property": ["Our DFT code, r²SCAN+rVV10 single point with density of states (8 atoms, 7×7×7 k-mesh, 12×12×12 k-mesh for the density of states): 21 s on 16 vCPUs (AMD EPYC)."]}}